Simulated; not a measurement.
{"material": "amorphous Si₀.₇Ti₀.₃O₂ on monolayer MoS₂", "family": "amorphous insulators on monolayer channels", "design": {"channel": "MoS2", "host": "Si", "guest": "Ti", "share": 0.3, "nitrogen": 0}, "what": "one periodic stack of amorphous Si₀.₇Ti₀.₃O₂ and monolayer MoS₂, with two interfaces", "formula": "Mo12Ti12H8O84S24Si28", "method": "A stack is periodic, with one perfect trigonal prismatic sheet of 12 formula units between the two faces of a film of the insulator. The film was melted and quenched alone by the learned potential PET-MAD, with every mass set to 25 u, and four hydrogens on each face, which extra anions balance (two H₂O in an oxide). Restraints kept it within 21 Å, the anions apart, and each hydrogen on an anion near its face. That potential, with D3's dispersion, laid the sheet on the film and set the stack's height. Then r²SCAN+rVV10 relaxed its atoms for up to about eight steps at Γ, and r²SCAN at one other k-point lined up the sheet and the film's middle by the potentials at their atoms. The insulator's edges are medians over 6 cells of the glass alone, which PET-MAD quenched and r²SCAN relaxed. They are from PBE0 with 1/ε∞ of exact exchange, in one snapshot of PET-MAD's zero-point and 300 K vibrations. The sheet is cut from the 2H crystal, as r²SCAN+rVV10 relaxes that. Its edges are the free sheet's in HSE06, each moved as spin–orbit coupling moves r²SCAN's. The code is our DFT code, but for the crystal, the spin–orbit shifts and the glass's ε∞, which are VASP's.", "check_against_measurements": {"summary": "This method failed its check, against 20 barriers for holes by photoemission on MoS₂ and WS₂ of one or more layers. A change of insulator was 1.31 eV off (root mean square), where 0.5 was allowed and predicting no change gives 1.28. The values were 1.0 eV off, and the worst, one each of TiO₂ and ZnO, 2.5 eV. Three changes of channel on silica were 0.95 eV off, against 0.57. Six conduction edges by internal photoemission were from 0.4 eV too low to 1.4 eV too high. These figures are from before hydrogen was tethered to the anions in the melt. The channel's gap, which the barrier for electrons subtracts, is unchecked, as are the density, the permittivity and the bonds.", "properties": {}}, "caveats": ["The barriers rest on the dipoles of the film's faces, which the potential and the assumed amount of hydrogen set, and the standard errors leave that out. The potential feels no long-range field, and nothing keeps a film unpolarised. So a stack's barriers are for the film's middle, between faces whose own can differ by 2 eV. An insulator that is grown on a sheet may meet it quite differently, and its screening of the sheet's gap isn't included.", "A stack has a gap if r²SCAN gives it over 0.3 eV at its one k-point. The others are averaged in, and the mean is unsound if they are the majority.", "By our own rule, a cell is partly crystallised if its cations' strongest Bragg peak is over half a perfect crystal's. Glassy ones have 0.15 to 0.4 of it, and some lie between.", "The hybrid's gaps of these glasses can miss those of real films by about 2 eV either way. Silica's is 9.9 eV against a measured 8.9 (Afanas'ev and Stesmans, 2000).", "The quick quench leaves defects in some films, such as molecules of water, or silicon with under four anions."], "against_photoemission": "This very pair wasn't compared. In the check's SiO₂ on monolayer MoS₂, the insulator's conduction edge over the channel's valence edge is 1.41 eV above one group's measured value. In the check's SiO₂ on multilayer MoS₂, the insulator's conduction edge over the channel's valence edge is 0.97 eV above one group's measured value. This design may miss by another amount.", "this_stack": {"electron_barrier_ev": 0.984, "hole_barrier_ev": 4.139, "r2scan_gap_at_one_k_point_ev": 1.684}, "mean_of_all_stacks": {"electron_barrier_ev": 1.43, "hole_barrier_ev": 3.693, "percent_with_a_gap": 100.0}, "partly_crystallised": false, "strongest_bragg_peak_of_the_cations": 0.177, "closest_pair_across_without_hydrogen": {"atoms": "S–O", "angstrom": 2.86}, "hydrogens_on_no_anion": 0, "oxygens_with_two_or_more_hydrogens": 0, "silicons_with_under_four_anions": 0, "quench_ps": 13.8, "structure_from_learned_potential": {"lattice_angstrom": [[11.0, 0.0, 0.0], [-5.5, 9.526, 0.0], [0.0, 0.0, 27.357]], "sites_fractional": [["Mo", 0.1637, 0.6616, 0.0593], ["S", 0.8301, 0.329, 0.0027], ["S", 0.8308, 0.3279, 0.1164], ["Mo", 0.3309, 0.9951, 0.0591], ["S", 0.9958, 0.6603, 0.0028], ["S", 0.9981, 0.6633, 0.1161], ["Mo", 0.1631, 0.1621, 0.0588], ["S", 0.8295, 0.8285, 0.0021], ["S", 0.8306, 0.8323, 0.115], ["Mo", 0.33, 0.4963, 0.0591], ["S", 0.9974, 0.1632, 0.0017], ["S", 0.9964, 0.1619, 0.1156], ["Mo", 0.4972, 0.829, 0.0592], ["S", 0.1636, 0.4956, 0.0023], ["S", 0.1632, 0.4955, 0.116], ["Mo", 0.4962, 0.3276, 0.0603], ["S", 0.1638, 0.9951, 0.002], ["S", 0.164, 0.9955, 0.1154], ["Mo", 0.663, 0.6623, 0.0595], ["S", 0.3315, 0.3296, 0.0027], ["S", 0.329, 0.3294, 0.1156], ["Mo", 0.83, 0.9967, 0.0584], ["S", 0.497, 0.6623, 0.0024], ["S", 0.4966, 0.6631, 0.1161], ["Mo", 0.6635, 0.1615, 0.0595], ["S", 0.3305, 0.8281, 0.0026], ["S", 0.3304, 0.8287, 0.1161], ["Mo", 0.8302, 0.4947, 0.0601], ["S", 0.4975, 0.163, 0.0028], ["S", 0.4969, 0.1608, 0.1166], ["Mo", 0.9965, 0.8286, 0.0589], ["S", 0.6613, 0.4925, 0.0042], ["S", 0.6636, 0.4963, 0.1169], ["Mo", 0.9973, 0.3289, 0.0591], ["S", 0.6627, 0.9957, 0.0021], ["S", 0.6644, 0.9956, 0.1159], ["Si", 0.7427, 0.5678, 0.593], ["O", 0.149, 0.6238, 0.3665], ["O", 0.9156, 0.5877, 0.3204], ["O", 0.061, 0.5845, 0.5078], ["O", 0.6051, 0.0274, 0.5036], ["O", 0.0139, 0.8049, 0.4911], ["O", 0.1342, 0.4109, 0.7046], ["Si", 0.9263, 0.8905, 0.4921], ["Si", 0.8428, 0.6226, 0.7613], ["O", 0.2608, 0.0378, 0.6014], ["Si", 0.0023, 0.6845, 0.5281], ["Si", 0.8718, 0.719, 0.8725], ["Si", 0.9265, 0.7312, 0.3407], ["O", 0.7765, 0.8989, 0.6762], ["O", 0.3068, 0.8576, 0.4221], ["O", 0.3171, 0.6309, 0.7694], ["O", 0.8445, 0.6446, 0.8199], ["O", 0.7804, 0.6901, 0.3679], ["O", 0.6036, 0.2304, 0.4438], ["Si", 0.3338, 0.6949, 0.6262], ["Ti", 0.4564, 0.0101, 0.2938], ["O", 0.2532, 0.1959, 0.6744], ["O", 0.0704, 0.8107, 0.3738], ["O", 0.4866, 0.2405, 0.6372], ["Ti", 0.2178, 0.5386, 0.8231], ["O", 0.8286, 0.0842, 0.8631], ["O", 0.1789, 0.8716, 0.8104], ["O", 0.3006, 0.8384, 0.8884], ["Ti", 0.0114, 0.2047, 0.5744], ["O", 0.399, 0.5013, 0.5151], ["O", 0.0475, 0.4948, 0.2633], ["O", 0.3204, 0.5579, 0.8706], ["Si", 0.6972, 0.1652, 0.4643], ["O", 0.0063, 0.7013, 0.7425], ["O", 0.7354, 0.4274, 0.6155], ["O", 0.9386, 0.464, 0.6806], ["O", 0.0316, 0.0606, 0.485], ["O", 0.6315, 0.092, 0.3298], ["Ti", 0.8147, 0.8831, 0.6084], ["Ti", 0.2167, 0.1217, 0.2581], ["O", 0.6922, 0.244, 0.6855], ["O", 0.3511, 0.8397, 0.6028], ["O", 0.5823, 0.535, 0.585], ["Si", 0.2088, 0.791, 0.3734], ["O", 0.8041, 0.8093, 0.4506], ["O", 0.5617, 0.5642, 0.4339], ["Ti", 0.3931, 0.8785, 0.4801], ["Si", 0.3285, 0.195, 0.6243], ["Si", 0.1552, 0.7723, 0.8577], ["O", 0.832, 0.5784, 0.5416], ["O", 0.323, 0.318, 0.5907], ["O", 0.8121, 0.9324, 0.2409], ["O", 0.5599, 0.8468, 0.7504], ["Si", 0.4606, 0.4409, 0.4722], ["O", 0.6388, 0.1517, 0.5924], ["O", 0.315, 0.9417, 0.5227], ["O", 0.7919, 0.5532, 0.4411], ["Ti", 0.7141, 0.4018, 0.4795], ["O", 0.1238, 0.3279, 0.5233], ["O", 0.8479, 0.8526, 0.8715], ["O", 0.0563, 0.1898, 0.3986], ["O", 0.2955, 0.8358, 0.7318], ["O", 0.1666, 0.5986, 0.6337], ["O", 0.7788, 0.4541, 0.7515], ["O", 0.8091, 0.3046, 0.4941], ["O", 0.1443, 0.9642, 0.7249], ["O", 0.1022, 0.3527, 0.3212], ["O", 0.7657, 0.6057, 0.9119], ["Si", 0.8901, 0.9909, 0.839], ["O", 0.8642, 0.3322, 0.3608], ["O", 0.4112, 0.7236, 0.6776], ["O", 0.7478, 0.1073, 0.4188], ["O", 0.0161, 0.3268, 0.619], ["O", 0.0746, 0.9838, 0.2229], ["O", 0.8641, 0.7279, 0.2095], ["O", 0.3055, 0.3131, 0.8626], ["O", 0.0392, 0.1463, 0.7279], ["O", 0.528, 0.9447, 0.2512], ["Ti", 0.0071, 0.4909, 0.3288], ["O", 0.1645, 0.4397, 0.4428], ["O", 0.3209, 0.3066, 0.45], ["Si", 0.2537, 0.8984, 0.5781], ["Si", 0.0411, 0.2884, 0.7435], ["Ti", 0.1349, 0.2456, 0.4585], ["O", 0.2675, 0.2905, 0.2319], ["Si", 0.1749, 0.1226, 0.7242], ["Si", 0.3971, 0.7646, 0.7337], ["Ti", 0.6886, 0.9497, 0.2847], ["O", 0.8366, 0.9449, 0.7839], ["O", 0.8435, 0.1365, 0.5472], ["Si", 0.8206, 0.3594, 0.7185], ["Si", 0.6798, 0.0493, 0.5624], ["O", 0.3738, 0.592, 0.5956], ["Ti", 0.7207, 0.8358, 0.7352], ["O", 0.0603, 0.0893, 0.8404], ["O", 0.8903, 0.2802, 0.7496], ["O", 0.3129, 0.8753, 0.3283], ["O", 0.9858, 0.0527, 0.6078], ["O", 0.2639, 0.2018, 0.7734], ["Si", 0.1581, 0.8404, 0.7521], ["Si", 0.066, 0.4511, 0.6585], ["O", 0.0305, 0.7694, 0.8904], ["Si", 0.7322, 0.6577, 0.4239], ["Si", 0.4214, 0.485, 0.5738], ["Si", 0.9168, 0.8699, 0.2423], ["Si", 0.7737, 0.1653, 0.3624], ["O", 0.8662, 0.1051, 0.3315], ["Si", 0.1936, 0.2302, 0.8209], ["O", 0.8163, 0.7132, 0.6221], ["O", 0.7441, 0.6786, 0.7386], ["Si", 0.0406, 0.1896, 0.3409], ["O", 0.3452, 0.709, 0.497], ["O", 0.3705, 0.1019, 0.2672], ["O", 0.1252, 0.128, 0.3128], ["O", 0.842, 0.8591, 0.5426], ["O", 0.1083, 0.6144, 0.8393], ["Si", 0.6415, 0.2646, 0.6318], ["Ti", 0.1873, 0.5192, 0.4981], ["O", 0.6187, 0.8131, 0.3196], ["O", 0.656, 0.9112, 0.5896], ["O", 0.5543, 0.3904, 0.5027], ["O", 0.1267, 0.3332, 0.7981], ["O", 0.0927, 0.7705, 0.5761], ["O", 0.941, 0.8358, 0.2978], ["H", 0.7645, 0.6647, 0.2088], ["H", 0.2936, 0.3218, 0.1985], ["H", 0.1458, 0.3725, 0.2893], ["H", 0.0247, 0.5507, 0.2423], ["H", 0.3246, 0.4085, 0.8716], ["H", 0.6683, 0.5536, 0.9029], ["H", 0.3264, 0.7715, 0.9], ["H", 0.7356, 0.0608, 0.8534]]}, "structure_after_r2scan": {"lattice_angstrom": [[11.0, 0.0, 0.0], [-5.5, 9.526, 0.0], [0.0, 0.0, 27.357]], "sites_fractional": [["Mo", 0.1553, 0.6517, 0.0595], ["S", 0.822, 0.3191, 0.0026], ["S", 0.8228, 0.3183, 0.1168], ["Mo", 0.3223, 0.9852, 0.0592], ["S", 0.9881, 0.6506, 0.0025], ["S", 0.9897, 0.6528, 0.1166], ["Mo", 0.1548, 0.1514, 0.0591], ["S", 0.8218, 0.8186, 0.0021], ["S", 0.8227, 0.8211, 0.1154], ["Mo", 0.3222, 0.486, 0.0594], ["S", 0.9893, 0.1528, 0.0018], ["S", 0.9886, 0.1517, 0.1163], ["Mo", 0.4893, 0.8188, 0.0595], ["S", 0.1558, 0.4856, 0.0022], ["S", 0.1553, 0.4853, 0.1166], ["Mo", 0.4882, 0.3177, 0.0606], ["S", 0.1558, 0.9852, 0.0018], ["S", 0.1559, 0.985, 0.1158], ["Mo", 0.6553, 0.6521, 0.0595], ["S", 0.323, 0.3189, 0.0027], ["S", 0.3202, 0.3183, 0.1164], ["Mo", 0.8223, 0.9863, 0.0588], ["S", 0.4892, 0.6521, 0.0022], ["S", 0.489, 0.6524, 0.1167], ["Mo", 0.6554, 0.1521, 0.0597], ["S", 0.3224, 0.818, 0.0026], ["S", 0.3224, 0.8187, 0.1165], ["Mo", 0.8223, 0.4853, 0.06], ["S", 0.489, 0.1528, 0.0026], ["S", 0.4882, 0.1503, 0.1171], ["Mo", 0.989, 0.8185, 0.059], ["S", 0.6531, 0.4824, 0.004], ["S", 0.6558, 0.4861, 0.1173], ["Mo", 0.9891, 0.3188, 0.0593], ["S", 0.6549, 0.986, 0.0021], ["S", 0.6562, 0.9855, 0.1165], ["Si", 0.7482, 0.572, 0.5929], ["O", 0.1532, 0.6242, 0.3639], ["O", 0.9175, 0.5893, 0.3194], ["O", 0.0652, 0.5873, 0.5081], ["O", 0.6075, 0.0294, 0.5035], ["O", 0.0176, 0.8067, 0.4905], ["O", 0.1379, 0.4145, 0.7028], ["Si", 0.929, 0.8912, 0.4918], ["Si", 0.8434, 0.6271, 0.761], ["O", 0.2637, 0.0418, 0.6006], ["Si", 0.007, 0.6878, 0.528], ["Si", 0.8736, 0.7228, 0.8723], ["Si", 0.9278, 0.7309, 0.3411], ["O", 0.7805, 0.9036, 0.6754], ["O", 0.3032, 0.8498, 0.4238], ["O", 0.3193, 0.6321, 0.7698], ["O", 0.8453, 0.6495, 0.8193], ["O", 0.7798, 0.6874, 0.3677], ["O", 0.6053, 0.2335, 0.4451], ["Si", 0.3348, 0.6956, 0.6254], ["Ti", 0.4561, 0.0146, 0.2944], ["O", 0.256, 0.2019, 0.6731], ["O", 0.0681, 0.8058, 0.3761], ["O", 0.4893, 0.238, 0.6381], ["Ti", 0.2166, 0.5408, 0.8235], ["O", 0.8365, 0.0921, 0.8616], ["O", 0.1785, 0.8789, 0.8088], ["O", 0.3069, 0.8512, 0.8846], ["Ti", 0.0115, 0.205, 0.5745], ["O", 0.4018, 0.503, 0.5147], ["O", 0.0424, 0.4898, 0.2614], ["O", 0.3184, 0.5587, 0.8709], ["Si", 0.6991, 0.167, 0.464], ["O", 0.0058, 0.7065, 0.7413], ["O", 0.736, 0.4292, 0.615], ["O", 0.9432, 0.4713, 0.68], ["O", 0.035, 0.0611, 0.4844], ["O", 0.6338, 0.0972, 0.3292], ["Ti", 0.818, 0.885, 0.6087], ["Ti", 0.2177, 0.1266, 0.2598], ["O", 0.6992, 0.2479, 0.6848], ["O", 0.3528, 0.8424, 0.6035], ["O", 0.5904, 0.5444, 0.5834], ["Si", 0.2079, 0.789, 0.3739], ["O", 0.8061, 0.81, 0.4505], ["O", 0.5628, 0.5655, 0.4339], ["Ti", 0.3959, 0.8784, 0.4804], ["Si", 0.3334, 0.1986, 0.624], ["Si", 0.158, 0.7804, 0.8563], ["O", 0.8371, 0.5813, 0.5416], ["O", 0.3337, 0.3239, 0.5901], ["O", 0.8117, 0.9312, 0.2432], ["O", 0.5603, 0.85, 0.7487], ["Si", 0.4624, 0.4413, 0.4719], ["O", 0.6442, 0.1552, 0.5917], ["O", 0.3187, 0.9439, 0.5225], ["O", 0.7937, 0.5549, 0.4421], ["Ti", 0.7187, 0.4048, 0.4807], ["O", 0.1273, 0.3282, 0.524], ["O", 0.8489, 0.8561, 0.8709], ["O", 0.0547, 0.1982, 0.3997], ["O", 0.2943, 0.8357, 0.7312], ["O", 0.167, 0.5947, 0.6293], ["O", 0.7806, 0.4587, 0.7507], ["O", 0.8141, 0.306, 0.4934], ["O", 0.1481, 0.969, 0.7224], ["O", 0.1044, 0.3548, 0.3207], ["O", 0.771, 0.6092, 0.9119], ["Si", 0.8929, 0.9942, 0.8383], ["O", 0.8672, 0.3357, 0.3613], ["O", 0.4058, 0.7184, 0.6777], ["O", 0.7456, 0.1072, 0.4181], ["O", 0.0081, 0.3233, 0.619], ["O", 0.0764, 0.989, 0.2252], ["O", 0.868, 0.7271, 0.2137], ["O", 0.3086, 0.3162, 0.861], ["O", 0.0411, 0.15, 0.7265], ["O", 0.5248, 0.9429, 0.2535], ["Ti", 0.0082, 0.4918, 0.3269], ["O", 0.1722, 0.4462, 0.4445], ["O", 0.3226, 0.3068, 0.4499], ["Si", 0.2571, 0.902, 0.578], ["Si", 0.0454, 0.2932, 0.7425], ["Ti", 0.137, 0.247, 0.4591], ["O", 0.2631, 0.2952, 0.2345], ["Si", 0.1774, 0.1268, 0.7229], ["Si", 0.3958, 0.7644, 0.7336], ["Ti", 0.688, 0.9514, 0.2857], ["O", 0.8383, 0.9467, 0.7829], ["O", 0.8456, 0.1349, 0.5458], ["Si", 0.8253, 0.3657, 0.7181], ["Si", 0.6823, 0.05, 0.5619], ["O", 0.3809, 0.5971, 0.5948], ["Ti", 0.7214, 0.8388, 0.7348], ["O", 0.0631, 0.0913, 0.838], ["O", 0.8963, 0.2878, 0.7491], ["O", 0.3142, 0.8835, 0.3308], ["O", 0.9896, 0.0548, 0.6078], ["O", 0.2671, 0.2064, 0.7717], ["Si", 0.1584, 0.8445, 0.751], ["Si", 0.0662, 0.452, 0.6572], ["O", 0.0334, 0.7756, 0.8894], ["Si", 0.7333, 0.6583, 0.4238], ["Si", 0.4283, 0.4902, 0.5733], ["Si", 0.9188, 0.8716, 0.2443], ["Si", 0.7755, 0.1689, 0.3619], ["O", 0.8683, 0.1088, 0.3317], ["Si", 0.1964, 0.2336, 0.8195], ["O", 0.8227, 0.7166, 0.6226], ["O", 0.7431, 0.6811, 0.7377], ["Si", 0.0422, 0.1932, 0.3415], ["O", 0.3508, 0.7121, 0.5002], ["O", 0.3738, 0.1086, 0.2675], ["O", 0.1277, 0.1287, 0.316], ["O", 0.8459, 0.861, 0.5425], ["O", 0.1113, 0.6227, 0.8377], ["Si", 0.6454, 0.2664, 0.6316], ["Ti", 0.1921, 0.5217, 0.5001], ["O", 0.6231, 0.8224, 0.3239], ["O", 0.6574, 0.9117, 0.5893], ["O", 0.5568, 0.3924, 0.5028], ["O", 0.1298, 0.3364, 0.7969], ["O", 0.096, 0.7745, 0.5761], ["O", 0.947, 0.8416, 0.2999], ["H", 0.7712, 0.6736, 0.2042], ["H", 0.2795, 0.3242, 0.2005], ["H", 0.1555, 0.3766, 0.29], ["H", 0.0213, 0.5469, 0.2403], ["H", 0.3259, 0.4096, 0.8714], ["H", 0.6722, 0.5564, 0.9052], ["H", 0.3285, 0.789, 0.9026], ["H", 0.7379, 0.0607, 0.8605]]}, "definitions": "The barrier for holes is the channel's valence edge less the insulator's, and that for electrons is the insulator's conduction edge less the channel's. By our own rule, the glass's valence edge passes over one filled level for every 20 anions, which in oxides usually puts it 0.2 to 0.7 eV under the highest, and with nitrogen can put it further. Its conduction edge passes over up to as many empty levels that are spread over fewer than ten atoms.", "run_times": ["r²SCAN and HSE06 on the channel in our DFT code, 2 runs (3 to 12 atoms): 8 to 30 s each on 16 vCPUs (AMD EPYC, Intel Xeon).", "melt, quench and vibrations of the glass with PET-MAD, 6 runs (111 atoms): 951 to 2,157 s each on 4 vCPUs (AMD EPYC, Intel Xeon).", "r²SCAN relaxation of the glass in our DFT code, 6 runs (111 atoms): 108 to 285 s each on 16 vCPUs (AMD EPYC).", "levels of the glass in our DFT code, once with HSE06 and twice with dielectric-dependent PBE0, 6 runs (111 atoms): 272 to 908 s each on 16 vCPUs (AMD EPYC, Intel Xeon).", "melt and quench of the film with PET-MAD, 16 runs (132 atoms): 1,597 to 3,472 s each on 4 vCPUs (AMD EPYC).", "relaxation of the sheet on the film with PET-MAD and D3, 16 runs (168 atoms): 308 to 651 s each on 4 vCPUs (AMD EPYC).", "r²SCAN+rVV10 relaxation of the stack in our DFT code, 16 runs (168 atoms): 65 to 126 s each on 16 vCPUs (AMD EPYC)."]}